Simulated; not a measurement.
{"series": "Loss of OH from Ta(OH)ₙF₅₋ₙ as a radical, in the gas", "what_changes": "the number of OH ligands, n", "about": "These values are gathered from the members' own records, and the series may have further members that aren't given here. A pair of members is compared in the methods that have both. The methods disagree on it if two put it in opposite orders, each by more than any stated margin, and it's otherwise too close to tell if one is within that margin. Signs are counted likewise. A percentage is null where the mean size is within the margin. Agreement between methods doesn't show that they're right.", "quantities": [{"quantity": "the reaction's enthalpy at 298 K, in kJ/mol", "methods_and_checks": ["Single points, in Gaussian bases, on PBE0-D3(BJ) structures, with shared vibrational and spin–orbit terms. CCSD(T) is in a triple-zeta basis, with MP2's correction to quadruple zeta. A member may never have been made. The check that follows covers only the members that are marked as within it. On 30 measured transition metals' bond enthalpies (nearly all to F, Cl or methyl, and none of them to Zr or Hf), ωB97M-V is off by a mean of 18 kJ/mol (4.8%), and passes the marks that were set beforehand."], "members": [{"member": "TaF4(OH)", "ωB97M-V": 478.2, "PBE0-D3(BJ)": 470.3, "r²SCAN-D4": 480.1, "ωB97M(2)": 485.3, "CCSD(T)": 488.2}, {"member": "TaF3(OH)2", "ωB97M-V": 475.7, "PBE0-D3(BJ)": 466.6, "r²SCAN-D4": 476.1, "ωB97M(2)": 483.1, "CCSD(T)": 485.3}, {"member": "TaF2(OH)3", "ωB97M-V": 476.7, "PBE0-D3(BJ)": 466.4, "r²SCAN-D4": 476.1, "ωB97M(2)": 484.5, "CCSD(T)": 486.0}, {"member": "TaF(OH)4", "ωB97M-V": 478.5, "PBE0-D3(BJ)": 468.2, "r²SCAN-D4": 478.0, "ωB97M(2)": 487.4, "CCSD(T)": 489.5}, {"member": "Ta(OH)5", "ωB97M-V": 465.9, "PBE0-D3(BJ)": 456.5, "r²SCAN-D4": 466.2, "ωB97M(2)": 475.1, "CCSD(T)": 477.5}], "agreement": {"margin": 4.0, "all methods": {"on_each_member's_sign": {"agree": 5, "disagree": 0}, "on_each_pair's_order": {"agree": 4, "disagree": 0, "too_close_to_tell": 6}}, "PBE0-D3(BJ) against ωB97M-V": {"on_each_member's_sign": {"agree": 5, "disagree": 0}, "on_each_pair's_order": {"agree": 4, "disagree": 0, "too_close_to_tell": 6}, "mean_difference": -9.4, "mean_absolute_difference_as_percent_of_the_mean_size": 2.0, "mean_absolute_difference_in_changes_between_members_as_percent_of_their_mean_size": 21.7}, "r²SCAN-D4 against ωB97M-V": {"on_each_member's_sign": {"agree": 5, "disagree": 0}, "on_each_pair's_order": {"agree": 4, "disagree": 0, "too_close_to_tell": 6}, "mean_difference": 0.3, "mean_absolute_difference_as_percent_of_the_mean_size": 0.2, "mean_absolute_difference_in_changes_between_members_as_percent_of_their_mean_size": 21.3}, "ωB97M(2) against ωB97M-V": {"on_each_member's_sign": {"agree": 5, "disagree": 0}, "on_each_pair's_order": {"agree": 4, "disagree": 0, "too_close_to_tell": 6}, "mean_difference": 8.08, "mean_absolute_difference_as_percent_of_the_mean_size": 1.7, "mean_absolute_difference_in_changes_between_members_as_percent_of_their_mean_size": 20.6}, "CCSD(T) against ωB97M-V": {"on_each_member's_sign": {"agree": 5, "disagree": 0}, "on_each_pair's_order": {"agree": 4, "disagree": 0, "too_close_to_tell": 6}, "mean_difference": 10.3, "mean_absolute_difference_as_percent_of_the_mean_size": 2.2, "mean_absolute_difference_in_changes_between_members_as_percent_of_their_mean_size": 21.7}}}, {"quantity": "the length of the bond that breaks, in Å", "methods_and_checks": ["Relaxed in PBE0-D3(BJ), in the DFT code. On 33 measured gas-phase bond lengths, PBE0-D3(BJ) is off by a mean of 0.009 Å (0.5%), and passes the marks that were set beforehand."], "members": [{"member": "TaF4(OH)", "PBE0-D3(BJ)": 1.867}, {"member": "TaF3(OH)2", "PBE0-D3(BJ)": 1.88}, {"member": "TaF2(OH)3", "PBE0-D3(BJ)": 1.889}, {"member": "TaF(OH)4", "PBE0-D3(BJ)": 1.905}, {"member": "Ta(OH)5", "PBE0-D3(BJ)": 1.938}]}]}